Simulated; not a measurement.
{"series": "Permittivity and gap: perovskite SrTiO₃ with 6 Ca for Sr in 8 formula units, made neutral, with its cations in a quasi-random order, stress-free", "what_changes": "what makes it neutral", "about": "These values are gathered from the members' own records, and the series may have further members that aren't given here. A pair of members is compared in the methods that have both. The methods disagree on it if two put it in opposite orders, each by more than any stated margin, and it's otherwise too close to tell if one is within that margin. Signs are counted likewise. A percentage is null where the mean size is within the margin. Agreement between methods doesn't show that they're right.", "quantities": [{"quantity": "1000 over the mean static permittivity", "methods_and_checks": ["DFT in VASP at 0 K, in small ordered cells, from structures that the learned potential PET-MAD proposed. Each functional has its own relaxations. A ferroelectric cell's permittivity is that of one frozen domain. So a dopant or strain that makes it more polar can lower it here, and yet raise it at room temperature, by bringing the Curie point nearer. No such permittivity has a check against measurements. Of the checks against measurements that bear on such cells, r²SCAN+rVV10 passed 2 and missed 1, as the members' records say. It missed the check of changes with doping and alloying. A doped cell is one arrangement in one shape of cell, either of which can decide the sign of a change. Undoped SrTiO₃ is slightly ferroelectric here in r²SCAN+rVV10 and PBEsol, but not in the LDA, so a change that undoes this can raise its permittivity. The real crystal isn't polar even when cold, because of its ions' quantum motion, which is left out here."], "members": [{"member": "6 Hf for Ti", "note": "As the cell repeats, its remaining Sr and Ti atoms form endless rows of sites under 4 Å apart. By formal charges, its ions' shifts give a polarisation in µC/cm² of 7.9 in r²SCAN+rVV10, 8 in PBEsol and 7.6 in the LDA. Its own record lists a doubt.", "r²SCAN+rVV10": 27.7, "PBEsol": 24.0, "LDA": 25.5}, {"member": "6 Zr for Ti", "note": "As the cell repeats, its remaining Sr and Ti atoms form endless rows of sites under 4 Å apart. By formal charges, its ions' shifts give a polarisation in µC/cm² of 8.5 in r²SCAN+rVV10, 8.5 in PBEsol and 8.1 in the LDA. Its own record lists a doubt.", "r²SCAN+rVV10": 21.6, "PBEsol": 18.5, "LDA": 20.1}], "agreement": {"margin": 0.4, "all methods": {"on_each_member's_sign": {"agree": 2, "disagree": 0}, "on_each_pair's_order": {"agree": 1, "disagree": 0}}, "PBEsol against r²SCAN+rVV10": {"on_each_member's_sign": {"agree": 2, "disagree": 0}, "on_each_pair's_order": {"agree": 1, "disagree": 0}, "mean_difference": -3.4, "mean_absolute_difference_as_percent_of_the_mean_size": 13.8, "mean_absolute_difference_in_changes_between_members_as_percent_of_their_mean_size": 9.8}, "LDA against r²SCAN+rVV10": {"on_each_member's_sign": {"agree": 2, "disagree": 0}, "on_each_pair's_order": {"agree": 1, "disagree": 0}, "mean_difference": -1.85, "mean_absolute_difference_as_percent_of_the_mean_size": 7.5, "mean_absolute_difference_in_changes_between_members_as_percent_of_their_mean_size": 11.5}}}, {"quantity": "the permittivity between fields of ±1 MV/cm along the most polarisable axis", "methods_and_checks": ["DFT in VASP at 0 K, in small ordered cells, from structures that the learned potential PET-MAD proposed. Each functional has its own relaxations. For such cells it has no check against measurements. A doped cell is one arrangement in one shape of cell, either of which can decide the sign of a change."], "members": [{"member": "6 Hf for Ti", "note": "As the cell repeats, its remaining Sr and Ti atoms form endless rows of sites under 4 Å apart. Its own record lists a doubt.", "r²SCAN+rVV10": 45.1, "PBEsol": 55.6, "LDA": 52.7}, {"member": "6 Zr for Ti", "note": "As the cell repeats, its remaining Sr and Ti atoms form endless rows of sites under 4 Å apart. Its own record lists a doubt.", "r²SCAN+rVV10": 61.6, "PBEsol": 76.7, "LDA": 71.4}], "agreement": {"margin": 1.8, "all methods": {"on_each_member's_sign": {"agree": 2, "disagree": 0}, "on_each_pair's_order": {"agree": 1, "disagree": 0}}, "PBEsol against r²SCAN+rVV10": {"on_each_member's_sign": {"agree": 2, "disagree": 0}, "on_each_pair's_order": {"agree": 1, "disagree": 0}, "mean_difference": 12.8, "mean_absolute_difference_as_percent_of_the_mean_size": 24.0, "mean_absolute_difference_in_changes_between_members_as_percent_of_their_mean_size": 27.9}, "LDA against r²SCAN+rVV10": {"on_each_member's_sign": {"agree": 2, "disagree": 0}, "on_each_pair's_order": {"agree": 1, "disagree": 0}, "mean_difference": 8.7, "mean_absolute_difference_as_percent_of_the_mean_size": 16.3, "mean_absolute_difference_in_changes_between_members_as_percent_of_their_mean_size": 13.3}}}, {"quantity": "the gap, in eV", "methods_and_checks": ["DFT in VASP at 0 K, in small ordered cells, from structures that the learned potential PET-MAD proposed. Each functional has its own relaxations, but for the hybrids and any G₀W₀, which are on the r²SCAN+rVV10 structures. Of the checks against measurements that bear on such cells, HSE06 passed 1 and missed none, as the members' records say. A doped cell is one arrangement in one shape of cell, either of which can decide the sign of a change."], "members": [{"member": "6 Hf for Ti", "note": "As the cell repeats, its remaining Sr and Ti atoms form endless rows of sites under 4 Å apart. Its own record lists a doubt.", "r²SCAN+rVV10": 3.62, "PBEsol": 3.22, "LDA": 3.16, "HSE06": 4.83, "dielectric-dependent hybrid": 5.21}, {"member": "6 Zr for Ti", "note": "As the cell repeats, its remaining Sr and Ti atoms form endless rows of sites under 4 Å apart. Its own record lists a doubt.", "r²SCAN+rVV10": 3.66, "PBEsol": 3.23, "LDA": 3.19, "HSE06": 4.86, "dielectric-dependent hybrid": 5.16}], "agreement": {"margin": 0.02, "all methods": {"on_each_member's_sign": {"agree": 2, "disagree": 0}, "on_each_pair's_order": {"agree": 0, "disagree": 1}}, "PBEsol against r²SCAN+rVV10": {"on_each_member's_sign": {"agree": 2, "disagree": 0}, "on_each_pair's_order": {"agree": 0, "disagree": 0, "too_close_to_tell": 1}, "mean_difference": -0.415, "mean_absolute_difference_as_percent_of_the_mean_size": 11.4, "mean_absolute_difference_in_changes_between_members_as_percent_of_their_mean_size": 75.0}, "LDA against r²SCAN+rVV10": {"on_each_member's_sign": {"agree": 2, "disagree": 0}, "on_each_pair's_order": {"agree": 1, "disagree": 0}, "mean_difference": -0.465, "mean_absolute_difference_as_percent_of_the_mean_size": 12.8, "mean_absolute_difference_in_changes_between_members_as_percent_of_their_mean_size": 25.0}, "HSE06 against r²SCAN+rVV10": {"on_each_member's_sign": {"agree": 2, "disagree": 0}, "on_each_pair's_order": {"agree": 1, "disagree": 0}, "mean_difference": 1.21, "mean_absolute_difference_as_percent_of_the_mean_size": 33.1, "mean_absolute_difference_in_changes_between_members_as_percent_of_their_mean_size": 25.0}, "dielectric-dependent hybrid against r²SCAN+rVV10": {"on_each_member's_sign": {"agree": 2, "disagree": 0}, "on_each_pair's_order": {"agree": 0, "disagree": 1}, "mean_difference": 1.54, "mean_absolute_difference_as_percent_of_the_mean_size": 42.4, "mean_absolute_difference_in_changes_between_members_as_percent_of_their_mean_size": 225.0}}}]}